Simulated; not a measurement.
{"property": "capture of carriers at a defect's level", "host": "SiGe, ordered as zinc blende (the real alloy is random)", "formula": "SiGe", "space_group": "F-43m", "defect": "a vacancy of Ge next to an interstitial H", "symbol": "v_Ge–H_i", "level": "(-1/-2)", "series": ["Capture at the levels of v_Ge–H_i in SiGe, ordered as zinc blende (the real alloy is random)", "Capture at the (-1/-2) level of v_Ge in SiGe, ordered as zinc blende (the real alloy is random), alone and with a neighbouring defect", "Capture at the (-1/-2) level of H_i in SiGe, ordered as zinc blende (the real alloy is random), alone and with a neighbouring defect"], "method": "Every value is calculated by DFT, and not measured, in our plane-wave PAW DFT code. Each is under its method's name: the screened hybrid HSE06; DD-r²SCAN, which is r²SCAN with a share of 1/ε∞ = 0.081 of unscreened exact exchange; the middle-range hybrid HISS; or plain r²SCAN, whose gap is too narrow. The cell has 216 sites, on r²SCAN's lattice, with a shifted 2×2×2 k-mesh and smooth cutoffs centred on 480 eV (HSE06 and HISS) and 510 eV (DD-r²SCAN and r²SCAN). The defect's runs and the band edges take large frozen cores for Ge. Each charge's start came from a search of many sites, shapes and spins in r²SCAN and HSE06, on an earlier build. HSE06 relaxed those starts. To find two states that a downhill path joins, one charge's structure is then given the other charge and relaxed. Each method relaxed both states at those spins, and followed each along the line through the minima, with closed shells kept unpolarised. Lower electronic states were searched for at both minima's structures, and not at the other points. The points take a looser SCF tolerance than the default, which moved a test's energy by under 0.2 meV. Where the carrier leaves its orbital on the defect, the difference of the two curves is extended as a straight line. Levels have Kumagai and Oba's correction (Phys. Rev. B 89, 195205), and count from that method's own band edges. Cross-sections follow Alkauskas, Yan and Van de Walle (Phys. Rev. B 90, 075202), on each method's anharmonic curves. All take HSE06's electron–phonon coupling with the bands within 26 meV of the edge, uncorrected for the cell's charge, and a point charge's Sommerfeld factor at HSE06's harmonic mean mass. That analysis is by our own code. There is no spin–orbit coupling, dispersion term, vibrational entropy or narrowing of the gap by vibrations.", "lab_check": {"result": "This kind missed most of the marks that were set before it was compared with measurements. Only its levels passed. The figures are HSE06's, mostly for Si, Ge and GaN, and no gate oxide or silicon nitride was checked.", "levels": "Passed in HSE06 and DD-r²SCAN, and missed in the other two. 55 of 57 were found, and missed by 0.13 eV on average (10% of the gap), and by up to 0.67. DD-r²SCAN's missed by 0.13, HISS's by 0.18 and r²SCAN's by 0.28. Differences within a host missed by 0.14 eV, which is 90% of their mean size, though those over 0.2 eV had the right sign in 93% of pairs. The only three in oxides (Ga₂O₃ and ZnO) were all about 0.4 eV too shallow (34 to 71% of their depth). HSE06's gaps of GaN and AlN are 8% too narrow, and the other hybrids' 5 to 16% too wide. Oxides' gaps may be further off.", "relaxation_energies": "Missed. 20 were too large by 0.17 eV on average (53% of the measured mean), as an offset and not a factor, and the other hybrids' were larger still. In GaN about 0.07 eV of that comes from how the measured ones are defined. Changes within a host were good to 28%, and those over 0.1 eV had the right sign in 96% of pairs. Ten phonon energies were 37% too low, largely as they leave out the ions beyond the cell.", "light": "Missed. All 16 energies were too low, by 0.45 eV on average (17%; DD-r²SCAN's missed by 12% and HISS's by 11%) and by up to 1.3 in ZnO, though changes over 0.2 eV within a host all had the right sign. Ten widths in GaN were within 11% on average, but their order was unreliable.", "cross_sections": "Missed badly. 30 of 44 got a value. The 16 that release under three times their relaxation energy were off by a median factor of 10, and by up to 10⁵. The other 14 were off by a median factor of about 6,000, and by up to 10¹⁰ or more, nearly all too low, as were all 7 at attractive centres.", "barriers": "Missed. The cross-sections' own had a value for only 11, which missed by 0.02 eV on average, or as much as their size. Of the 16 classical barriers on the curves, 8 were under 0.1 eV, and the rest were 0.12 to 2.3 eV. So a high barrier or a small cross-section here doesn't show that the real capture is slow."}, "known_error": "A random sample, of 69 levels of 25 defects, was repeated in HSE06 in a cell about twice as large, at one k-point. In gaps over 2 eV the levels moved by 0.3% of the gap on average, the relaxation energies by 1.5% of their mean and the barriers by 5% of theirs. In narrower gaps those were 1.3%, 7% and 27%, the last mostly in a few cases. Cross-sections typically moved under twofold, but at worst by over 10⁵ (in Ge). By the later, fuller set of those repeats, about one in nine distances between the minima, and one in seven Huang–Rhys factors, moved by 10% or more. Searching 26 crossings in all coordinates changed their barriers by about 20% of their mean, and lowered 5 by over 0.1 eV. In a small cell, VASP's HSE06 repeated 172 sums of the two relaxation energies to 0.3% of their mean in the wider gaps, and to 0.5% in the narrower. In one more it ended in another electronic state, and was 55% higher. A barrier that rests on an extended curve is rough. Searching 61 defects again, with three times the random moves, found a lower state at 7 of their 183 stable charges (4%).", "definitions": "Q is the mass-weighted distance along the straight line from the higher charge's minimum (x = 0) to the lower's (x = 1). A charge's relaxation energy is its energy at the other's structure above its own minimum. Its phonon energy is from the cell's curvature along Q about that minimum, and its Huang–Rhys factor counts the phonons in its relaxation. A barrier on the curves is the least classical energy at which the two states meet, with the carrier at its band's edge. Tunnelling or a crossing off the line can make a real activation energy far lower, and a repulsive centre's field adds to it. Marcus's is (released − λ)²/4λ, for the mean relaxation energy λ, where the two are within twofold. A capture is inverted if it releases more than the final charge's relaxation energy. Light's energies are vertical ones, between the level and that band's edge. They're given where they lie in the gap and both charges keep the carrier on the defect, and don't show that it glows. A width is at half height, for a Gaussian. It takes one vibration along the line for all those in the cell, and so is narrower than they would give wherever soft and stiff ones both take part. A cross-section is for direct capture by many phonons alone, into one final structure, and is the coefficient over √(3kT/m), with the density-of-states mass. It leaves out capture through excited or hydrogen-like states, other vibrations, Auger capture and light, so a real one can be far larger. The carrier is taken to be in its band, though many oxides trap holes by themselves. A host's atom between the sites, with an empty site beside it, has sometimes just swung aside by about 1 Å, with its bonds whole. A small v is a vacancy.", "notes_with_values_in_HSE06_unless_they_name_another_method": ["Some of these results are doubtful; see the notes after them."], "band_gap_eV": {"HSE06": 1.09, "DD-r²SCAN": 1.1, "HISS": 1.35, "r²SCAN": 0.77}, "level_above_valence_band_eV": {"HSE06": 0.98, "DD-r²SCAN": 0.93, "HISS": 1.11, "r²SCAN": 0.76}, "distance_between_the_minima_u½Å": {"HSE06": 3.18, "DD-r²SCAN": 3.26, "HISS": 5.0, "r²SCAN": 2.94}, "longest_move_of_an_atom_Å": {"HSE06": 0.3, "DD-r²SCAN": 0.32, "HISS": 0.47, "r²SCAN": 0.28}, "states": [{"charge": -1, "net_spin_μB": 0, "structure_in_HSE06": "One H lies between the sites, with 1 Si at 1.49 Å. A 4-fold site of Ge is empty, 1.12 Å from the H.", "relaxation_energy_eV": {"HSE06": 0.19, "DD-r²SCAN": 0.18, "HISS": 0.22, "r²SCAN": 0.15}, "phonon_energy_meV": {"HSE06": 14, "DD-r²SCAN": 13, "HISS": 13, "r²SCAN": 13}, "Huang_Rhys_factor": {"HSE06": 14.0, "DD-r²SCAN": 14.0, "HISS": 18.0, "r²SCAN": 11.0}}, {"charge": -2, "net_spin_μB": 1, "structure_in_HSE06": "One H lies between the sites, with 1 Si at 1.49 Å. A 4-fold site of Ge is empty, 1.06 Å from the H.", "relaxation_energy_eV": {"HSE06": 0.14, "DD-r²SCAN": 0.14, "HISS": 0.23, "r²SCAN": 0.12}, "phonon_energy_meV": {"HSE06": 11, "DD-r²SCAN": 11, "HISS": 11, "r²SCAN": 11}, "Huang_Rhys_factor": {"HSE06": 13.0, "DD-r²SCAN": 13.0, "HISS": 20.0, "r²SCAN": 11.0}}], "electron_capture": {"reaction": "v_Ge–H_i(-1) + e⁻ → v_Ge–H_i(-2)", "centre": "repulsive", "energy_released_eV": {"HSE06": 0.11, "DD-r²SCAN": 0.17, "HISS": 0.24, "r²SCAN": 0.01}, "barrier_on_the_curves_eV": {"HSE06": 0.0, "DD-r²SCAN": 0.0, "HISS": 0.0, "r²SCAN": 0.03}, "Marcus's_barrier_eV": {"HSE06": 0.0, "DD-r²SCAN": 0.0, "HISS": 0.0, "r²SCAN": 0.03}, "absorbed_light_that_frees_the_carrier_eV": {"HSE06": 0.3, "DD-r²SCAN": 0.35, "HISS": 0.46, "r²SCAN": 0.16}, "direct_multiphonon_cross_section_at_300_K_cm²": {"HSE06": 1.7e-16, "DD-r²SCAN": 2.8e-16, "HISS": 5.5e-16, "r²SCAN": 1.9e-17}, "its_range_among_the_hybrids_in_decades": 0.5, "in_HSE06": {"coupling_eV_per_u½Å": 0.0065, "coupling_taken_at": "v_Ge–H_i(-2)", "Sommerfeld_factor_at_300_K": 0.045, "coefficient_at_300_K_cm³_per_s": 3.4e-09, "cross_section_cm²": {"150 K": 9.4e-17, "450 K": 2e-16}, "its_activation_energy_near_300_K_eV": 0.01}}, "hole_capture": {"reaction": "v_Ge–H_i(-2) + h⁺ → v_Ge–H_i(-1)", "centre": "attractive", "energy_released_eV": {"HSE06": 0.98, "DD-r²SCAN": 0.93, "HISS": 1.11, "r²SCAN": 0.76}, "barrier_rests_on_an_extended_curve_in": "HSE06, DD-r²SCAN and r²SCAN", "barrier_on_the_curves_eV": {"HSE06": 0.84, "DD-r²SCAN": 0.89, "HISS": "not found, as the level stops moving", "r²SCAN": 0.7}, "Marcus's_barrier_eV": {"HSE06": 1.01, "DD-r²SCAN": 0.92, "HISS": 0.87, "r²SCAN": 0.75}, "emitted_light_eV": {"HSE06": 0.79, "DD-r²SCAN": 0.75, "HISS": 0.89, "r²SCAN": 0.62}, "its_width_at_0_K_eV": {"HSE06": 0.11, "DD-r²SCAN": 0.1, "HISS": 0.03, "r²SCAN": 0.09}, "absorbed_light_that_frees_the_carrier_eV": {"DD-r²SCAN": 1.07, "HISS": 1.34}, "doubts_on_the_cross_section": "In HSE06 the capture releases over three times its relaxation energy, where one vibration gives far too little, and other routes usually take over. An attractive centre often captures much faster through its hydrogen-like states.", "direct_multiphonon_cross_section_at_300_K_cm²": {"HSE06": "under 1e-24", "DD-r²SCAN": "under 1e-24", "r²SCAN": 1.5e-22}, "in_HSE06": {"coupling_eV_per_u½Å": 0.0099, "coupling_taken_at": "v_Ge–H_i(-1)", "Sommerfeld_factor_at_300_K": 11.0}}, "agreement_between_methods": {"the_level_lies": {"in the gap's upper half": "HSE06, DD-r²SCAN, HISS and r²SCAN"}, "the_lower_barrier_on_the_curves_is": {"the electron's": "HSE06, DD-r²SCAN and r²SCAN"}, "the_electron's_capture_is": {"not inverted": "HSE06 and r²SCAN", "inverted": "DD-r²SCAN and HISS"}, "the_hole's_capture_is": {"inverted": "HSE06, DD-r²SCAN, HISS and r²SCAN"}, "range_of_λ_among_the_hybrids_as_percent_of_its_mean": 35}, "atoms_in_HSE06": {"orbital_that_takes_the_carrier": "By Löwdin's projections at x = 0.5 and one k-point, which can make like atoms differ, it has 20% on Si2 (mostly s), 11% on Si4 (mostly p) and 10% on Si3 (mostly p), and 13% on the half of the atoms that is furthest from the defect.", "bonds_and_near_distances_that_change_most_Å_from_-1_to_-2": ["Si3–Si2 2.772 → 3.017", "Si4–Si2 2.771 → 3.009", "Si3–Si4 3.572 → 3.396", "Ge2–Si2 2.631 → 2.513", "Ge3–Si2 2.631 → 2.515", "Ge2–Si5 2.481 → 2.442", "Si6–Ge3 2.481 → 2.443", "Ge5–Si3 2.529 → 2.491", "Si4–Ge4 2.529 → 2.492"], "shortest_distances_between_a_vacancy's_neighbours_Å": ["Si–Si 2.77 → 3.01 (3.92 in the perfect crystal)", "Si–Si 2.77 → 3.02 (3.92 in the perfect crystal)", "Si–Si 3.57 → 3.40 (3.92 in the perfect crystal)", "Si–Si 3.70 → 3.72 (3.92 in the perfect crystal)", "Si–Si 3.94 → 3.80 (3.92 in the perfect crystal)", "Si–Si 3.94 → 3.80 (3.92 in the perfect crystal)"], "columns": "atom | place at x = 0, in Å from the defect's middle | move to x = 1, in Å | moments at x = 0 and 1, in μB", "nearest_atoms": ["H1 | -0.34 -0.28 0.34 | 0.04 0.01 -0.04 | 0.00 0.02", "Si1 | -1.17 -1.21 1.17 | 0.03 0.03 -0.03 | 0.00 0.01", "Si2 | 1.38 -0.37 -1.38 | 0.09 -0.27 -0.08 | 0.00 0.21", "Si3 | -0.74 1.36 -1.78 | -0.01 0.02 0.14 | 0.00 0.10", "Si4 | 1.78 1.36 0.74 | -0.13 0.02 0.01 | 0.00 0.10", "Ge1 | -2.50 0.25 2.50 | 0.02 0.02 -0.02 | 0.00 0.00", "Ge2 | 2.92 -2.24 -0.36 | 0.07 -0.08 -0.03 | 0.00 0.04", "Ge3 | 0.36 -2.24 -2.92 | 0.03 -0.08 -0.06 | 0.00 0.05", "Ge4 | 0.41 2.86 2.25 | 0.01 0.05 0.04 | 0.00 0.05", "Ge5 | -2.25 2.86 -0.41 | -0.04 0.06 -0.01 | 0.00 0.05", "Si5 | 4.38 -3.75 -1.68 | 0.05 -0.05 -0.01 | 0.00 0.03", "Si6 | 1.68 -3.75 -4.38 | 0.01 -0.05 -0.04 | 0.00 0.03"]}, "curves_in_HSE06": {"columns": "x | Q in u½Å | the cell's energy in eV above its own minimum, of v_Ge–H_i(-1) | of v_Ge–H_i(-2). Brackets mark a point that the curve leaves out, as one charge's electrons are changing their state there or before it, and a dash one that wasn't obtained.", "points": ["-2.92 | -9.27 | 2.576 | (2.887)", "-2.19 | -6.96 | 1.408 | (1.771)", "-1.51 | -4.80 | 0.630 | 1.006", "-0.82 | -2.62 | 0.170 | 0.493", "0.00 | 0.00 | 0.000 | 0.143", "0.25 | 0.79 | 0.013 | 0.080", "0.50 | 1.59 | 0.051 | 0.036", "0.75 | 2.38 | 0.109 | 0.009", "1.00 | 3.18 | 0.186 | 0.000", "1.99 | 6.33 | (0.585) | 0.145", "3.00 | 9.53 | – | 0.612", "3.96 | 12.57 | – | 1.447", "4.83 | 15.35 | – | 2.627"]}, "host_crystal": {"primitive_cell_Å": ["2.7734 -2.7734 0.0000", "-2.7734 0.0000 -2.7734", "2.7734 2.7734 0.0000"], "supercell_matrix": [[3, 6, 3], [3, 0, 3], [3, 0, -3]], "nearest_image_Å": 16.6, "means_over_directions_in_HSE06": {"optical_permittivity": 12.37, "static_permittivity": 12.4}, "masses_of_one_band_and_valley_in_HSE06": {"electron": {"density_of_states": 0.33, "harmonic_mean": 0.26}, "hole": {"density_of_states": 0.46, "harmonic_mean": 0.16}}}, "notes_on_the_results": {"notes_with_values_in_HSE06_unless_they_name_another_method": ["The search for starts, in HSE06 or r²SCAN, met a state well under its own lowest v_Ge–H_i(-1), at this charge or another, in which the host had rearranged further or another defect had formed. That state wasn't taken as a start.", "In the search for starts v_Ge–H_i(-1) had another spin within 0.1 eV, so its spin is undecided.", "At the other charge's structure v_Ge–H_i(-1) has a lower electronic state than the one whose values are given: by 0.09 eV in HISS (net spin 2 μB).", "The search for starts, in HSE06 or r²SCAN, met a state well under its own lowest v_Ge–H_i(-2), at this charge or another, in which the host had rearranged further or another defect had formed. That state wasn't taken as a start.", "In HISS the level stops moving along the line before it reaches the valence band. An excited state, which an extended curve may follow, or other motions could still take it there, so this doesn't show that holes are captured slowly."]}, "run_times": ["HSE06 relaxation and search for lower electronic states in our DFT code, 3 runs (216 atoms): 50 to 76 s each on one H100.", "HSE06 in our DFT code: both charges' relaxations, the points of both curves, and the searches for lower electronic states (216 atoms): 636 s on one H100.", "HSE06 relaxation of the perfect supercell, and band edges in the primitive cell, in our DFT code (216 atoms): 21 s on one H200.", "HSE06 electron–phonon couplings with the band edges in our DFT code (216 atoms): 604 s on one H100.", "DD-r²SCAN in our DFT code: both charges' relaxations, the points of both curves, and the searches for lower electronic states (216 atoms): 854 s on one H100.", "DD-r²SCAN relaxation of the perfect supercell, and band edges in the primitive cell, in our DFT code (216 atoms): 23 s on one H200.", "HISS in our DFT code: both charges' relaxations, the points of both curves, and the searches for lower electronic states (216 atoms): 769 s on one H100.", "HISS relaxation of the perfect supercell, and band edges in the primitive cell, in our DFT code (216 atoms): 36 s on one H200.", "r²SCAN in our DFT code: both charges' relaxations, the points of both curves, and the searches for lower electronic states (216 atoms): 4,679 s on 32 vCPUs (Intel Xeon).", "r²SCAN relaxation of the perfect supercell, and band edges in the primitive cell, in our DFT code (216 atoms): 63 s on 32 vCPUs (AMD EPYC)."]}